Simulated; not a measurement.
{"formula": "C4H4N6O7", "space_group": "P-1", "property": "electric field gradients and quadrupole couplings", "method": {"name": "r²SCAN+rVV10", "program": "dft", "known_error": "In our tests on 74 crystals, 83 quadrupole couplings of various elements lay typically 10% from the measured ones, and within 25% four times in five, though small ones can be far off."}, "notes": ["The gradients are for atoms at rest. Vzz is the tensor's principal value of largest size. A coupling is the size of eQVzz/h, for the isotope's tabulated quadrupole moment Q (Stone, IAEA, INDC(NDS)-0833, 2021). A site's number counts its element's sites in the structure's order.", "Our tests had no ²H, and no ¹⁴N in a molecule. Where water or a CH₃, NH₃ or NH₄ group turns, a measured coupling is an average, and can be far smaller.", "The remaining notes are on the crystal's structure and ground state.", "In a crystal of molecules, the gap in r²SCAN+rVV10 was typically 35 to 45% narrower than by G₀W₀ in our tests."], "caution": "Some of these results are doubtful; see the notes after them.", "structure": {"cell": {"a": 7.351, "b": 7.442, "c": 8.913, "alpha": 70.71, "beta": 78.85, "gamma": 80.66}, "sites": [["C", "2i", 0.0373, 0.2818, 0.3084], ["C", "2i", 0.1774, 0.42, 0.2156], ["C", "2i", 0.2301, 0.5151, 0.3265], ["C", "2i", 0.3649, 0.663, 0.2479], ["H", "2i", 0.1163, 0.5239, 0.1143], ["H", "2i", 0.1055, 0.5887, 0.3784], ["H", "2i", 0.2971, 0.3394, 0.1648], ["H", "2i", 0.2902, 0.4086, 0.4268], ["O", "2i", 0.0116, 0.761, 0.5474], ["O", "2i", 0.148, 0.8628, 0.0925], ["O", "2i", 0.3095, 0.3413, 0.7738], ["O", "2i", 0.3367, 0.9566, 0.3031], ["O", "2i", 0.4073, 0.6946, 0.4898], ["O", "2i", 0.4144, 0.5536, 0.8438], ["O", "2i", 0.4364, 0.8454, 0.977], ["N", "2i", 0.0293, 0.7927, 0.7943], ["N", "2i", 0.1454, 0.9095, 0.7245], ["N", "2i", 0.2517, 0.0146, 0.6735], ["N", "2i", 0.3118, 0.8046, 0.0896], ["N", "2i", 0.3704, 0.7854, 0.3571], ["N", "2i", 0.4323, 0.4186, 0.7926]], "relaxed_in": "r²SCAN+rVV10", "starting_structure": "a measured one from the Crystallography Open Database"}, "values": {"sites": {"C1": {"Vzz_1e21_V_per_m2": 3.59, "asymmetry": 0.86}, "C2": {"Vzz_1e21_V_per_m2": 1.28, "asymmetry": 0.74}, "C3": {"Vzz_1e21_V_per_m2": 2.3, "asymmetry": 0.5}, "C4": {"Vzz_1e21_V_per_m2": -3.35, "asymmetry": 0.06}, "H1": {"Vzz_1e21_V_per_m2": 2.66, "asymmetry": 0.07, "isotope": "2H", "quadrupole_coupling_size_MHz": 0.184, "highest_NQR_line_MHz": 0.141}, "H2": {"Vzz_1e21_V_per_m2": 2.58, "asymmetry": 0.07, "isotope": "2H", "quadrupole_coupling_size_MHz": 0.178, "highest_NQR_line_MHz": 0.137}, "H3": {"Vzz_1e21_V_per_m2": 2.69, "asymmetry": 0.03, "isotope": "2H", "quadrupole_coupling_size_MHz": 0.186, "highest_NQR_line_MHz": 0.141}, "H4": {"Vzz_1e21_V_per_m2": 2.66, "asymmetry": 0.05, "isotope": "2H", "quadrupole_coupling_size_MHz": 0.184, "highest_NQR_line_MHz": 0.14}, "O1": {"Vzz_1e21_V_per_m2": -15.4, "asymmetry": 0.04, "isotope": "17O", "quadrupole_coupling_size_MHz": 9.5, "highest_NQR_line_MHz": 2.85}, "O2": {"Vzz_1e21_V_per_m2": -21.9, "asymmetry": 0.57, "isotope": "17O", "quadrupole_coupling_size_MHz": 13.6, "highest_NQR_line_MHz": 3.85}, "O3": {"Vzz_1e21_V_per_m2": -22.5, "asymmetry": 0.53, "isotope": "17O", "quadrupole_coupling_size_MHz": 14.0, "highest_NQR_line_MHz": 3.99}, "O4": {"Vzz_1e21_V_per_m2": -22.7, "asymmetry": 0.5, "isotope": "17O", "quadrupole_coupling_size_MHz": 14.1, "highest_NQR_line_MHz": 4.04}, "O5": {"Vzz_1e21_V_per_m2": -21.6, "asymmetry": 0.63, "isotope": "17O", "quadrupole_coupling_size_MHz": 13.4, "highest_NQR_line_MHz": 3.76}, "O6": {"Vzz_1e21_V_per_m2": -22.1, "asymmetry": 0.59, "isotope": "17O", "quadrupole_coupling_size_MHz": 13.7, "highest_NQR_line_MHz": 3.88}, "O7": {"Vzz_1e21_V_per_m2": -22.4, "asymmetry": 0.56, "isotope": "17O", "quadrupole_coupling_size_MHz": 13.9, "highest_NQR_line_MHz": 3.95}, "N1": {"Vzz_1e21_V_per_m2": 10.7, "asymmetry": 0.11, "Vzz_axis": "at 15° to its shortest bond (to N)", "isotope": "14N", "quadrupole_coupling_size_MHz": 5.27, "highest_NQR_line_MHz": 4.09}, "N2": {"Vzz_1e21_V_per_m2": -1.26, "asymmetry": 0.62, "Vzz_axis": "at 36° to its shortest bond (to N)", "isotope": "14N", "quadrupole_coupling_size_MHz": 0.624, "highest_NQR_line_MHz": 0.565}, "N3": {"Vzz_1e21_V_per_m2": 4.18, "asymmetry": 0.69, "Vzz_axis": "along c", "isotope": "14N", "quadrupole_coupling_size_MHz": 2.06, "highest_NQR_line_MHz": 1.91}, "N4": {"Vzz_1e21_V_per_m2": -1.08, "asymmetry": 0.67, "Vzz_axis": "at 63° to its shortest bond (to O)", "isotope": "14N", "quadrupole_coupling_size_MHz": 0.532, "highest_NQR_line_MHz": 0.488}, "N5": {"Vzz_1e21_V_per_m2": -1.05, "asymmetry": 0.8, "Vzz_axis": "at 63° to its shortest bond (to O)", "isotope": "14N", "quadrupole_coupling_size_MHz": 0.518, "highest_NQR_line_MHz": 0.493}, "N6": {"Vzz_1e21_V_per_m2": -1.29, "asymmetry": 0.36, "Vzz_axis": "at 63° to its shortest bond (to O)", "isotope": "14N", "quadrupole_coupling_size_MHz": 0.637, "highest_NQR_line_MHz": 0.535}}}, "ground_state": {"method": "r²SCAN+rVV10", "program": "dft", "energy_above_hull_meV_per_atom": 731, "magnetic_order": "none"}, "notes_on_the_results": {"notes": ["By Löwdin's projections, N1's p orbital along the axis of Vzz holds 0.98 electrons, and the two across it 1.44 each on average; N3's p orbital along the axis of Vzz holds 1.00 electrons, and the two across it 1.20 each on average; N6's p orbital along the axis of Vzz holds 1.12 electrons, and the two across it 1.06 each on average. These counts move charge from anions to cations, so they compare only between sites with like neighbours, and to about 0.03 electron. In our tests such counts followed large changes of a gradient, but not always those of about 10%.", "Where the asymmetry is near 1, Vzz's sign and axis say little."]}, "run_times": {"this_property": ["r²SCAN+rVV10 single point with electric field gradients (42 atoms, 100 k-points): 36 s on 16 vCPUs (Intel Xeon).", "r²SCAN+rVV10 single point (42 atoms, 100 k-points): 29 s on 16 vCPUs (AMD EPYC).", "Together these used 17 vCPU-minutes."]}}